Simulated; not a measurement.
{"formula": "Rb2Pt3S4", "space_group": "Fmmm", "property": "electronic permittivity and Born charges", "method": {"name": "HSE06 perturbation theory, with the ions held, on the structure from r²SCAN+rVV10", "program": "dft", "known_error": "In our tests of HSE06 on 19 crystals without moments, the electronic permittivity was typically 2% from the measured one, and at worst 35% too low."}, "notes": ["The indices and the reflectance, at normal incidence, hold well below the gap and above the vibrations, and the polarisability is by Clausius and Mossotti's relation. A single permittivity is a mean over directions, and the single index and the reflectance follow from the mean electronic permittivity. The principal indices are listed lowest first, and the birefringence is their spread.", "Tensors have x along a and y in the plane of a and b, and a Born tensor is that of the atom at its site's listed position, with a row for each direction of the field. An element's sites are numbered in the structure's order.", "The structure's stability wasn't tested in HSE06.", "The values leave out spin–orbit coupling.", "The remaining notes are on the crystal's structure and ground state.", "The gap in r²SCAN+rVV10 is typically 20 to 30% too narrow, by our tests."], "values": {"electronic_permittivity": 5.54, "refractive_index": 2.35, "principal_refractive_indices": [2.019, 2.494, 2.513], "birefringence": 0.495, "reflectance_below_the_gap": 0.163, "electronic_polarisability_Å3_per_formula_unit": 31.6, "electronic_permittivity_tensor": [[6.22, 0, 0], [0, 6.32, 0], [0, 0, 4.07]], "born_charges_e": [{"site": "Rb", "mean": 1.42, "tensor": [[1.37, 0, 0], [0, 1.56, 0], [0, 0, 1.33]]}, {"site": "Pt1", "mean": 0.42, "tensor": [[-0.65, 0, 0], [0, 1.6, 0], [0, 0, 0.31]]}, {"site": "Pt2", "mean": 0.44, "tensor": [[1.04, 1.04, 0], [1.09, -0.11, 0], [0, 0, 0.4]]}, {"site": "S", "mean": -1.03, "tensor": [[-1.04, 0, 0], [0, -1.12, 0.12], [0, 0.07, -0.94]]}]}, "structure": {"cell": {"a": 6.344, "b": 10.894, "c": 12.715}, "sites": [["Rb", "8i", 0, 0, 0.3479], ["Pt", "4a", 0, 0, 0], ["Pt", "8e", 0.25, 0.25, 0], ["S", "16m", 0, 0.1671, 0.1172]], "relaxed_in": "r²SCAN+rVV10", "starting_structure": "a measured one from the Crystallography Open Database"}, "ground_state": {"method": "r²SCAN+rVV10", "program": "dft", "energy_above_hull_meV_per_atom": 16, "magnetic_order": "none"}, "run_times": {"this_property": ["HSE06 single point (9 atoms, 3×3×3 k-mesh): 17 s on 16 vCPUs (Intel Xeon).", "HSE06 DFPT permittivity and Born charges with their ground state (9 atoms, 3×3×3 k-mesh, further k-points of its own for the field's response): 1.8 min on 16 vCPUs (Intel Xeon).", "Together these used 33 vCPU-minutes."]}}